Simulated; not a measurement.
{"formula": "In3O3N", "space_group": "R-3m", "property": "orbital make-up of the electronic states", "method": {"name": "r²SCAN, with Löwdin's projections of the states", "program": "our DFT code", "known_error": "In our tests on 61 crystals, our DFT code and VASP agreed within 0.05 eV on a centre and 1 point on a share nine times in ten, but another choice of orbitals often changes a share by 10 to 60% of itself, and typically moves a centre by 0.1 eV, or by 0.3 for an early metal's d and 0.7 for a metal's p."}, "notes": ["Our DFT code projects the states on free atoms' orbitals, made orthogonal by Löwdin's method, and our own script averages over energy, so counts and shares are approximate.", "A shell's centre is the mean energy of the middle 80% of its filled states, over all its element's atoms, and its marks are the means around their 10% and 90% points. Its count includes its share of the bonds, so a formally empty shell has one too.", "What a shell has below the lowest energy that is counted, as in the 2s bands of N, O and F, is left out, so its count can be short.", "Energies are from the valence-band top, and states are counted down to −12 eV, or −17 for In 5s. A shell may have gaps between its marks, so its centre is a mean and needn't be a level. Weight in a distant band can pull a mark far out, and the centre too.", "The shares of the highest filled and the lowest empty state are means over any states that are degenerate with them. Those within 0.3 eV can differ, since a flatter band nearby can outweigh that state.", "The rest of the states lies in shells that aren't named, such as most elements' outer s, or in no orbital, as between the atoms.", "These states are calculated without spin–orbit coupling, which would split In 5p.", "The remaining notes are on the crystal's structure and ground state.", "The gap of an oxide of Zn, Cd, In or tetravalent Sn in r²SCAN is often half the real one."], "caution": "The crystal's structure or ground state is in some doubt; see the notes after the results.", "structure": {"cell": {"a": 6.438, "c": 16.04}, "sites": [["In", "3a", 0, 0, 0], ["In", "6c", 0, 0, 0.3642], ["In", "9d", 0.5, 0, 0.5], ["O", "18h", 0.1578, 0.8422, 0.0815], ["N", "6c", 0, 0, 0.2333]], "relaxed_in": "r²SCAN", "starting_structure": "a calculated one from the Materials Project"}, "values": {"filled_shells": {"In 5s": {"electrons_per_atom": 0.6, "centre_eV": -5.08, "lower_mark_eV": -9.2, "upper_mark_eV": -2.6}, "In 5p": {"electrons_per_atom": 0.8, "centre_eV": -3.42, "lower_mark_eV": -6.9, "upper_mark_eV": -1.4}, "O 2p": {"electrons_per_atom": 4.9, "centre_eV": -2.94, "lower_mark_eV": -5.3, "upper_mark_eV": -1.2}, "N 2p": {"electrons_per_atom": 4.2, "centre_eV": -1.74, "lower_mark_eV": -4.8, "upper_mark_eV": -0.3}}, "shares_within_0.3_eV_of_the_valence_band_top_percent": {"N 2p": 50, "O 2p": 40, "In 5s": 3, "In 5p": 2, "the rest": 5}, "shares_within_0.3_eV_of_the_conduction_band_bottom_percent": {"In 5s": 58, "O 2p": 6, "In 5p": 4, "N 2p": 4, "the rest": 29}, "shares_of_the_highest_filled_state_percent": {"N 2p": 55, "O 2p": 35, "In 5s": 5, "the rest": 5}, "shares_of_the_lowest_empty_state_percent": {"In 5s": 66, "O 2p": 2, "In 5p": 1, "the rest": 31}}, "ground_state": {"method": "r²SCAN", "program": "our DFT code", "energy_above_hull_meV_per_atom": 42, "magnetic_order": "none"}, "notes_on_the_results": {"notes": ["The remaining notes are on the crystal's structure and ground state.", "Learned potentials relaxed some other structures of this formula and put them higher, and DFT didn't calculate them, so one may still be lower."]}, "run_times": {"this_property": ["Our DFT code, r²SCAN single point with density of states (14 atoms, 6×6×6 k-mesh, 11×11×11 k-mesh for the density of states): 14 s on 16 vCPUs (AMD EPYC)."]}}